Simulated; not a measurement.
{"material": "amorphous Al₅₁Si₄₉ oxynitride with 22% N", "family": "amorphous high-κ oxides", "design": {"base": "Al", "second": "Si", "second_percent": 49, "third": null, "third_percent": 0, "fourth": null, "fourth_percent": 0, "nitrogen": 22}, "nominal_atomic_percent": {"Al": 19.83, "N": 13.45, "O": 47.67, "Si": 19.05}, "method": "The learned potential PET-MAD-S 1.6 cooled 6 melts of about 100 atoms (starting temperature 3700 to 4400 K) at 81 to 98 K/ps, with its pressure corrected to DFT's, to 45% of their starting temperature, and then to 300 K in a few ps. r²SCAN+rVV10 then relaxed each glass's atoms and volume at 0 K. Springs kept the hot anions from pairing. So fast a quench leaves more disorder than a real glass has, and the composition may really crystallise or unmix. VASP then calculated the cells in r²SCAN+rVV10 at one k-point, without spin. A learned potential proposes how the ions follow a strain or a field, and directions in which it slides are pinned. That can leave one cell's modulus a fifth too high. The moduli are Voigt's averages, an upper bound. Neighbours are counted within 1.32 times the cation's usual distance to its three nearest anions, and their means are over the cations. The mean bond length averages each kind of bond's median. The formation energy is from the elements' crystals and molecules, with no correction. The electrons' responses are plain r²SCAN's. The spectrum is of independent electrons on a finer mesh, with the empty bands raised by HSE06's shift. Tauc's line is fitted where α is 30,000 to 200,000 per cm, and no gap is given where it ends well below the cells' lowest transitions. The index is at 633 nm, from ε∞ in a finite field, with that spectrum's dispersion.", "check_against_measurements": {"summary": "Against measurements on dense films and bulk glasses of oxides and oxynitrides, this method's mean error, and its root-mean-square error in a change, were: density 1% low and 5% (45 cases); Young's modulus 18% low and 21% (29 cases); index 1% high and 3% (34 cases); dielectric constant κ 3% low and 37% (76 cases); Tauc gap 13% low and 23% (31 cases, and 1 with no value). Over amorphous materials of all sorts, they were 1% high and 2% for 50 bond lengths, and 1% high and 13% for 53 coordination numbers. No formation energy or thermal conductivity was compared.", "properties": {"density": {"bar": "met", "least_change_taken_as_resolved": "12%"}, "Young's modulus": {"bar": "missed, with an error in a change of 21% (23% among films), against a bar of 11% and 64% for predicting no change", "least_change_taken_as_resolved": "26%"}, "refractive index": {"bar": "missed, with an error in a change of 4.1% among films, against a bar of 3.5% and 19% for predicting no change", "least_change_taken_as_resolved": "7%"}, "dielectric constant κ": {"bar": "missed, with an error in a change of 37% (45% among films), against a bar of 15% and 90% for predicting no change", "least_change_taken_as_resolved": "57%"}, "Tauc gap": {"bar": "missed, with an error in a change of 23%, against a bar of 9% and 39% for predicting no change", "least_change_taken_as_resolved": "26%"}, "mean bond length": {"bar": "missed, with an error in a change of 2.7% among films, against a bar of 2% and 22% for predicting no change", "least_change_taken_as_resolved": "4%"}, "mean coordination number": {"bar": "missed, with an error in a change of 13% (15% among films), against a bar of 10% and 69% for predicting no change", "least_change_taken_as_resolved": "17%"}}}, "density_g_per_cm3": {"mean": 2.881, "standard_error": 0.011, "cells": 6}, "youngs_modulus_gpa": {"mean": 136.322, "standard_error": 3.121, "cells": 6}, "refractive_index": {"mean": 1.702, "standard_error": 0.002, "cells": 4}, "static_dielectric_constant": {"mean": 7.274, "standard_error": 0.217, "cells": 4}, "tauc_gap_ev": {"mean": 5.593, "standard_error": 0.075, "cells": 4}, "mean_coordination": {"mean": 4.171, "standard_error": 0.038, "cells": 6}, "mean_bond_length_angstrom": {"mean": 1.747, "standard_error": 0.005, "cells": 6}, "formation_energy_ev_per_atom": {"mean": -2.599, "standard_error": 0.006, "cells": 6}, "neighbours": {"Al": {"N": {"number": 0.983, "median_distance_angstrom": 1.875}, "O": {"number": 3.336, "median_distance_angstrom": 1.815}}, "N": {"Al": {"number": 1.444, "median_distance_angstrom": 1.875}, "Si": {"number": 1.802, "median_distance_angstrom": 1.71}}, "O": {"Al": {"number": 1.383, "median_distance_angstrom": 1.815}, "Si": {"number": 1.101, "median_distance_angstrom": 1.631}}, "Si": {"N": {"number": 1.27, "median_distance_angstrom": 1.71}, "O": {"number": 2.748, "median_distance_angstrom": 1.631}}}, "spectrum": {"note": "Near and below the gap it includes the defect states that so fast a quench leaves.", "photon_energy_ev": [4.6, 5.1, 5.6, 6.1, 6.6, 7.1, 7.6, 8.1, 8.6], "epsilon_2": [0.004, 0.016, 0.051, 0.126, 0.236, 0.433, 0.735, 1.06, 1.413]}, "notes_on_the_results": {"remarks": ["HSE06's highest filled and lowest empty levels at Γ, which may be a defect's, lie 4.56, 4.54, 5.12, 4.52 eV apart in the cells. It puts the six levels on each side of the gap 0.98 eV further apart, on average, than r²SCAN does.", "Tauc's line is fitted to the cells' mean r²SCAN spectrum of independent electrons, raised by that much, where α is 30,000 to 200,000 cm⁻¹. α first reaches 10,000 cm⁻¹ at 5.75 eV and 100,000 cm⁻¹ at 7.35 eV.", "The cells' own indices are 1.707, 1.697, 1.698, 1.704, and those cells' mean density is 2.881 g/cm³."]}, "run_times": ["melt and quench on the learned potential PET-MAD-S 1.6, 6 runs (98 to 103 atoms): 3,811 to 4,343 s each on 4 vCPUs (Intel Xeon).", "r²SCAN+rVV10 relaxation in VASP, 6 runs (98 to 103 atoms): 164 to 211 s each on 16 vCPUs (Intel Xeon).", "r²SCAN response to a field in VASP, 4 runs (98 to 100 atoms): 434 to 906 s each on 16 vCPUs (AMD EPYC, Intel Xeon).", "r²SCAN+rVV10 force constants in VASP, 4 runs (98 to 100 atoms): 341 to 856 s each on 16 vCPUs (AMD EPYC, Intel Xeon).", "r²SCAN+rVV10 elastic constants in VASP, 6 runs (98 to 103 atoms): 501 to 906 s each on 16 vCPUs (AMD EPYC, Intel Xeon).", "HSE06 levels in VASP, 4 runs (98 to 100 atoms): 95 to 133 s each on 16 vCPUs (AMD EPYC, Intel Xeon).", "r²SCAN optical spectrum in VASP, 4 runs (98 to 100 atoms): 326 to 423 s each on 16 vCPUs (Intel Xeon)."]}